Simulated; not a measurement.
{"material": "amorphous Ta₅₉Nb₄₁ oxide", "family": "amorphous high-κ oxides", "design": {"base": "Ta", "second": "Nb", "second_percent": 41, "third": null, "third_percent": 0, "fourth": null, "fourth_percent": 0, "nitrogen": 0}, "nominal_atomic_percent": {"Nb": 11.71, "O": 71.43, "Ta": 16.86}, "method": "One cell of this glass, which learned potentials quenched from the melt and DFT then relaxed. One cell's values scatter about the glass's. Springs kept the hot anions from pairing. So fast a quench leaves more disorder than a real glass has, and the composition may really crystallise or unmix. VASP then calculated the cells in r²SCAN+rVV10 at one k-point, without spin. A cell counts as relaxed if no force is over 0.15 eV/Å. A learned potential proposes how the ions follow a strain or a field, and directions in which it slides are pinned. That can leave one cell's modulus a fifth too high. The moduli are Voigt's averages, an upper bound. Neighbours are counted within 1.32 times the cation's usual distance to its three nearest anions, and their means are over the cations. The mean bond length averages each kind of bond's median. The formation energy is from the elements' crystals and molecules, whose runs had their own cutoff and k-meshes, with no correction. The electrons' responses are plain r²SCAN's. The spectrum is of independent electrons on a finer mesh, with the empty bands raised by HSE06's shift. Tauc's line is fitted where α is 30,000 to 200,000 per cm, and no gap is given where it ends well below the cells' lowest transitions. The index is at 633 nm, from ε∞ in a finite field, with that spectrum's dispersion.", "check_against_measurements": {"summary": "Against measurements on dense films and bulk glasses of oxides and oxynitrides, this method's mean error, and its root-mean-square error in a change, were: density 1% low and 5% (45 cases); Young's modulus 18% low and 21% (29 cases); index 1% high and 3% (34 cases); dielectric constant κ 3% low and 37% (76 cases); Tauc gap 13% low and 23% (31 cases, and 1 with no value). Over amorphous materials of all sorts, they were 1% high and 2% for 50 bond lengths, and 1% high and 13% for 53 coordination numbers. No formation energy or thermal conductivity was compared.", "properties": {"density": {"bar": "met", "least_change_taken_as_resolved": "12%"}, "Young's modulus": {"bar": "missed, with an error in a change of 21% (23% among films), against a bar of 11% and 64% for predicting no change", "least_change_taken_as_resolved": "26%"}, "refractive index": {"bar": "missed, with an error in a change of 4.1% among films, against a bar of 3.5% and 19% for predicting no change", "least_change_taken_as_resolved": "7%"}, "dielectric constant κ": {"bar": "missed, with an error in a change of 37% (45% among films), against a bar of 15% and 90% for predicting no change", "least_change_taken_as_resolved": "57%"}, "Tauc gap": {"bar": "missed, with an error in a change of 23%, against a bar of 9% and 39% for predicting no change", "least_change_taken_as_resolved": "26%"}, "mean bond length": {"bar": "missed, with an error in a change of 2.7% among films, against a bar of 2% and 22% for predicting no change", "least_change_taken_as_resolved": "4%"}, "mean coordination number": {"bar": "missed, with an error in a change of 13% (15% among films), against a bar of 10% and 69% for predicting no change", "least_change_taken_as_resolved": "17%"}}}, "atoms_in_the_cell": {"Nb": 11, "O": 70, "Ta": 17}, "density_g_per_cm3": 6.135, "youngs_modulus_gpa": 72.002, "mean_coordination": 5.536, "mean_bond_length_angstrom": 1.944, "formation_energy_ev_per_atom": -2.95, "bulk_modulus_gpa": 52.207, "shear_modulus_gpa": 28.344, "failures": [], "structure_from_the_learned_potential": {"cubic_cell_side_angstrom": 11.33, "positions_angstrom": {"Nb": [[2.933, 4.917, 4.526], [10.86, 0.086, 3.431], [11.186, 7.166, 0.072], [4.751, 0.547, 6.595], [8.259, 3.843, 5.441], [7.654, 7.365, 4.017], [6.546, 9.566, 10.377], [2.162, 9.816, 1.299], [9.139, 0.748, 0.092], [1.403, 4.177, 1.703], [9.601, 3.927, 1.877]], "O": [[8.32, 6.9, 9.697], [3.367, 8.306, 1.067], [1.277, 2.756, 6.07], [3.806, 5.427, 6.14], [3.143, 6.819, 8.492], [2.696, 8.901, 6.572], [3.059, 8.989, 3.425], [2.59, 3.821, 8.138], [5.427, 1.606, 8.137], [8.634, 8.874, 6.936], [10.336, 7.038, 7.13], [6.362, 4.201, 5.223], [7.652, 2.247, 4.584], [8.193, 3.418, 7.332], [5.661, 5.168, 7.812], [9.435, 5.313, 0.649], [11.093, 1.924, 3.557], [6.54, 11.131, 6.018], [10.654, 11.245, 10.734], [7.666, 11.032, 0.056], [7.974, 9.391, 9.257], [5.573, 6.914, 4.222], [3.937, 10.721, 4.981], [11.169, 2.618, 8.257], [5.195, 8.538, 9.534], [4.247, 4.905, 10.266], [5.943, 3.358, 2.096], [0.856, 8.753, 0.055], [7.62, 6.855, 2.263], [4.333, 3.997, 3.865], [4.843, 6.052, 1.557], [10.862, 6.867, 9.665], [0.734, 8.086, 4.923], [9.838, 0.115, 1.904], [7.557, 9.134, 4.457], [6.743, 5.194, 0.07], [2.888, 1.707, 9.55], [0.792, 10.144, 2.517], [11.066, 4.541, 3.009], [5.519, 9.064, 2.638], [2.954, 1.026, 6.952], [8.905, 1.708, 9.657], [10.715, 9.308, 8.94], [8.851, 2.394, 1.068], [1.013, 5.889, 0.964], [9.548, 10.847, 4.628], [8.516, 4.246, 3.311], [9.59, 7.212, 4.197], [6.818, 8.245, 0.297], [2.911, 6.378, 3.406], [5.367, 2.619, 10.95], [5.184, 11.024, 10.498], [4.832, 1.925, 5.28], [1.928, 11.006, 11.249], [1.821, 3.556, 3.594], [7.631, 6.225, 5.686], [0.178, 3.158, 0.895], [9.008, 0.342, 7.187], [3.505, 11.12, 1.952], [9.948, 2.511, 5.801], [0.963, 10.981, 4.934], [1.017, 5.309, 5.307], [5.83, 0.803, 3.162], [0.916, 0.339, 8.453], [5.229, 7.725, 6.903], [4.603, 10.363, 7.742], [9.578, 7.82, 0.65], [9.991, 4.85, 5.401], [2.362, 9.36, 9.197], [3.183, 3.877, 1.146]], "Ta": [[0.05, 3.436, 4.847], [10.898, 6.662, 5.423], [3.806, 8.677, 8.199], [4.303, 7.5, 2.54], [9.415, 2.051, 7.88], [5.71, 6.149, 6.13], [4.731, 10.662, 3.252], [0.793, 10.384, 9.741], [7.922, 6.637, 0.254], [1.714, 2.107, 7.891], [2.038, 9.49, 4.971], [5.888, 2.688, 3.911], [9.402, 8.051, 8.57], [4.674, 1.352, 9.825], [3.886, 5.142, 8.495], [5.091, 4.29, 0.665], [8.236, 10.393, 5.939]]}}, "structure_relaxed_by_dft": {"cubic_cell_side_angstrom": 11.22, "positions_angstrom": {"Nb": [[2.935, 4.834, 4.455], [10.753, 0.143, 3.473], [11.039, 7.011, 0.105], [4.631, 0.638, 6.475], [8.173, 3.853, 5.472], [7.572, 7.34, 3.903], [6.528, 9.399, 10.34], [2.174, 9.661, 1.316], [9.012, 0.684, 0.144], [1.443, 4.078, 1.676], [9.56, 3.838, 1.904]], "O": [[8.226, 6.696, 9.52], [3.357, 8.176, 0.972], [1.222, 2.882, 6.084], [3.785, 5.361, 6.083], [3.1, 6.839, 8.364], [2.643, 9.053, 6.492], [3.153, 8.882, 3.364], [2.58, 3.777, 8.149], [5.377, 1.722, 7.935], [8.497, 8.784, 6.887], [10.281, 7.021, 7.024], [6.298, 4.206, 5.19], [7.593, 2.206, 4.664], [8.07, 3.495, 7.366], [5.645, 5.286, 7.767], [9.451, 5.237, 0.648], [10.796, 2.03, 3.499], [6.323, 10.906, 6.064], [10.54, 11.17, 10.613], [7.607, 10.763, 0.252], [8.015, 9.293, 9.258], [5.507, 6.815, 4.121], [3.867, 10.7, 4.855], [11.007, 2.592, 8.298], [5.265, 8.519, 9.24], [4.23, 4.947, 10.171], [5.953, 3.19, 2.005], [0.785, 8.637, 0.229], [7.57, 6.68, 2.195], [4.353, 3.989, 3.745], [4.843, 5.854, 1.487], [10.784, 6.749, 9.575], [0.762, 8.13, 4.855], [9.837, 0.033, 1.904], [7.422, 9.119, 4.37], [6.778, 4.906, 0.017], [2.802, 1.562, 9.447], [0.952, 10.071, 2.736], [11.013, 4.593, 2.975], [5.571, 8.87, 2.499], [2.816, 1.089, 6.762], [8.678, 1.653, 9.633], [10.67, 9.162, 8.862], [8.758, 2.307, 1.137], [1.081, 5.762, 0.894], [9.453, 10.742, 4.632], [8.441, 4.16, 3.316], [9.495, 7.233, 4.085], [6.582, 7.915, 0.218], [2.855, 6.256, 3.275], [5.214, 2.464, 10.675], [5.219, 10.84, 10.522], [4.744, 1.997, 5.207], [1.887, 10.901, 11.209], [1.817, 3.454, 3.592], [7.56, 6.268, 5.609], [0.187, 3.039, 0.925], [8.803, 0.395, 7.134], [3.621, 10.955, 1.841], [9.833, 2.549, 5.843], [0.946, 11.09, 4.977], [1.028, 5.339, 5.209], [5.852, 0.761, 3.206], [0.863, 0.284, 8.301], [5.091, 7.821, 6.691], [4.317, 10.621, 8.033], [9.399, 7.741, 0.539], [9.873, 4.884, 5.352], [2.323, 9.203, 9.219], [3.186, 3.698, 1.104]], "Ta": [[0.021, 3.478, 4.815], [10.833, 6.692, 5.307], [3.741, 8.709, 8.085], [4.312, 7.324, 2.425], [9.245, 2.075, 7.885], [5.651, 6.188, 6.063], [4.785, 10.463, 3.17], [0.777, 10.291, 9.667], [7.838, 6.444, 0.196], [1.651, 2.091, 7.859], [2.025, 9.588, 4.834], [5.899, 2.67, 3.843], [9.322, 7.931, 8.506], [4.589, 1.102, 9.546], [3.842, 5.158, 8.4], [5.076, 4.072, 0.541], [8.083, 10.292, 5.91]]}}, "run_times": ["melt and quench on the learned potential PET-MAD-S 1.6, 6 runs (98 atoms): 3,886 to 10,199 s each on 4 vCPUs (AMD EPYC, Intel Xeon).", "r²SCAN+rVV10 relaxation in VASP, 6 runs (98 atoms): 433 to 1,427 s each on 16 vCPUs (AMD EPYC, Intel Xeon).", "r²SCAN response to a field in VASP, 4 runs (98 atoms): 1,511 to 2,374 s each on 16 vCPUs (AMD EPYC, Intel Xeon).", "r²SCAN+rVV10 force constants in VASP, 4 runs (98 atoms): 533 to 854 s each on 16 vCPUs (AMD EPYC, Intel Xeon).", "r²SCAN+rVV10 elastic constants in VASP, 6 runs (98 atoms): 899 to 1,045 s each on 16 vCPUs (AMD EPYC, Intel Xeon).", "HSE06 levels in VASP, 4 runs (98 atoms): 208 to 426 s each on 16 vCPUs (AMD EPYC, Intel Xeon).", "r²SCAN optical spectrum in VASP, 4 runs (98 atoms): 503 to 952 s each on 16 vCPUs (AMD EPYC, Intel Xeon).", "r²SCAN response to a field in VASP (again, by damped steps, as the Born charges had missed their sum rule), 2 runs (98 atoms): 3,010 to 3,708 s each on 16 vCPUs (Intel Xeon)."]}